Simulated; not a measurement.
{"formula": "Li2HfF6", "space_group": "P-31m", "property": "electronic permittivity and Born charges", "method": {"name": "HSE06 perturbation theory, with the ions held, on the structure from r²SCAN", "program": "dft", "known_error": "In our tests of HSE06 on 19 crystals without moments, the electronic permittivity was typically 2% from the measured one, and at worst 35% too low."}, "notes": ["The indices and the reflectance, at normal incidence, hold well below the gap and above the vibrations, and the polarisability is by Clausius and Mossotti's relation. A single permittivity is a mean over directions, and the single index and the reflectance follow from the mean electronic permittivity. The principal indices are listed lowest first, and the birefringence is their spread.", "Tensors have x along a and y in the plane of a and b, and a Born tensor is that of the atom at its site's listed position, with a row for each direction of the field.", "The structure's stability wasn't tested in HSE06.", "The values leave out spin–orbit coupling.", "The remaining notes are on the crystal's structure and ground state.", "The gap of a halide in r²SCAN is typically 25 to 35% too narrow, by our tests."], "caution": "The crystal's structure or ground state is in some doubt; see the notes after the results.", "structure": {"cell": {"a": 4.942, "c": 4.62}, "sites": [["Li", "2c", "1/3", "2/3", 0], ["Hf", "1b", 0, 0, 0.5], ["F", "6k", 0.3293, 0, 0.2442]], "relaxed_in": "r²SCAN", "starting_structure": "a measured one from the Crystallography Open Database"}, "values": {"electronic_permittivity": 2.16, "refractive_index": 1.47, "principal_refractive_indices": [1.469, 1.469, 1.475], "birefringence": 0.006, "reflectance_below_the_gap": 0.036, "electronic_polarisability_Å3_per_formula_unit": 6.52, "electronic_permittivity_tensor": [[2.16, 0, 0], [0, 2.16, 0], [0, 0, 2.18]], "born_charges_e": [{"site": "Li", "mean": 1.17, "tensor": [[1.15, 0, 0], [0, 1.15, 0], [0, 0, 1.21]]}, {"site": "Hf", "mean": 4.53, "tensor": [[4.47, 0, 0], [0, 4.47, 0], [0, 0, 4.63]]}, {"site": "F", "mean": -1.15, "tensor": [[-1.46, 0, 0.55], [0, -0.8, 0], [0.53, 0, -1.18]]}]}, "ground_state": {"method": "r²SCAN", "program": "dft", "energy_above_hull_meV_per_atom": 0, "magnetic_order": "none"}, "notes_on_the_results": {"notes": ["The remaining notes are on the crystal's structure and ground state.", "Learned potentials relaxed some other structures of this formula and put them higher, and DFT didn't calculate them, so one may still be lower."]}, "run_times": {"this_property": ["HSE06 single point (9 atoms, 36 k-points): 9 s on 16 vCPUs (AMD EPYC).", "HSE06 DFPT permittivity and Born charges with their ground state (9 atoms, 36 k-points, 4×4×4 k-mesh for the field's response in a reduced basis, 384-point k-mesh for the sum of the electric susceptibility, 3×3×3 k-mesh for the exact exchange in that response): 4.5 min on 16 vCPUs (AMD EPYC).", "Together these used 74 vCPU-minutes."]}}